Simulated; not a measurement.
{"formula": "SrCuTeO5", "space_group": "C2/c", "property": "altermagnetism and spin splitting", "method": {"name": "r²SCAN+U (U = 3 eV on Cu)", "program": "dft", "known_error": "Its classing of a given order agreed with a second analysis for all 137 antiferromagnets in our tests, so it is as sure as the calculated order and structure."}, "notes": ["The values leave out spin–orbit coupling.", "The remaining notes are on the crystal's structure and ground state.", "In our tests on ten oxides and oxychlorides of divalent Cu, the gap in r²SCAN with a U missed measured ones by 0.4 eV on average, and was from 1.0 too narrow to 0.4 too wide.", "r²SCAN+U can choose the wrong magnetic order, or give one to a crystal that really has none."], "values": {"is_altermagnet": false, "largest_spin_moment_within_a_sphere_μB": 0.71}, "structure": {"cell": {"a": 6.334, "b": 9.511, "c": 7.351, "beta": 109.06}, "sites": [["Sr", "4e", 0, 0.3338, 0.25], ["Cu", "4e", 0, 0.6806, 0.25], ["Te", "4a", 0, 0, 0], ["O", "4e", 0, 0.069, 0.25], ["O", "8f", 0.0781, 0.1901, 0.5814], ["O", "8f", 0.1891, 0.4557, 0.9382]], "relaxed_in": "r²SCAN+U (U = 3 eV on Cu)", "starting_structure": "a calculated one from the Alexandria database"}, "ground_state": {"method": "r²SCAN+U", "program": "dft", "energy_above_hull_meV_per_atom": 44, "magnetic_order": "antiferromagnetic"}, "notes_on_the_results": {"notes": ["In the calculated order, spins are parallel out to 4.20 Å, and opposed in all of the Cu–Cu pairs at 5.03 Å and in all at 5.71 Å. The real crystal's pattern can be another.", "It isn't an altermagnet, since a translation takes one spin's atoms to the other's, which makes the two spins' bands the same at every k-point. None of the orders that were searched is one."]}}